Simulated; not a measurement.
{"title": "Next cycle's ligand exchange, on α-cristobalite SiO₂(101) with 4.9 single silanols per nm²: first LaCp₃ binds at O–H and loses Cp as CpH; then H₂O replaces the grafted group's Cp with OH, releasing CpH (twice); and in this step InMe₃ binds at the grafted group's O–H and loses Me as CH₄", "sort": "next cycle's ligand exchange", "process": "Steps of this sort occur in a precursor's half-cycle of atomic layer deposition. These molecules and this surface are one of many combinations that were calculated for comparison, and need not be a working process.", "equation": "La–O–H* + InMe₃ → La–O–InMe₂* + CH₄", "notation": "A star marks what is bound to the surface. The atoms before a grafted atom count the surface's hydrogens that its ligands have taken, and it may be bonded to more. Cp is cyclopentadienyl and Me is methyl.", "surface": "α-cristobalite SiO₂(101) with 4.9 single silanols per nm², carrying the product of O–H* + LaCp₃ → O–La(C₅H₅)₂* + CpH, and then of O–La(C₅H₅)₂* + H₂O → O–La(C₅H₅)(OH)* + CpH, and then of O–La(C₅H₅)(OH)* + H₂O → O–La(OH)₂* + CpH. As first prepared, its La atom was bonded to two O and two OH of the face's own", "molecules": ["LaCp₃, tris(cyclopentadienyl)lanthanum", "H₂O, water", "InMe₃, trimethylindium (TMIn)", "CH₄, methane"], "series": [{"series": "on α-cristobalite SiO₂(101) with 4.9 single silanols per nm²: first LaCp₃ binds at O–H and loses Cp as CpH; then H₂O replaces the grafted group's Cp with OH, releasing CpH (twice); and in this step MMe₃ binds at the grafted group's O–H and loses Me as CH₄", "what_changes": "the central atom M", "here": "In"}, {"series": "on α-cristobalite SiO₂(101) with 4.9 single silanols per nm², at a grafted M–OH: InMe₃ binds at O–H and loses Me as CH₄", "what_changes": "the hydroxide or amide that is grafted beneath", "here": "La(OH)₂"}], "method": {"slab": "The slab was cut from the bulk crystal, with two sheets of tetrahedra. Its lowest layers are held at the bulk's places, and their cut bonds are capped with H. Its top was annealed with the learned potential PET-MAD-S 1.6, and r²SCAN+rVV10 then chose among several forms. The cell has r²SCAN+rVV10's own lattice constants. For this record DFT relaxed all but the 40 held atoms of the slab's 116 (LaSi₃₂H₁₇O₆₆), in a periodic cell of 12.86 by 12.86 Å at 99° (1.63 nm²) that is 27.5 Å high. Any DFT that went into making the slab beforehand, as for its lattice constants, was done in our DFT code, another plane-wave PAW code.", "dft": "Plane-wave PAW DFT in VASP 6.6.1, with a cutoff of 500 eV, the Γ point alone, Gaussian smearing of 0.01 eV and a dipole correction. Each gas is one molecule in a box, at the same cutoff. The PAW datasets are VASP's C_GW_new, H_GW, In_d, La_GW, O_GW_new and Si, whose projectors are applied in real space on slabs. Structures were converged on r²SCAN+rVV10's own forces, to 0.03 eV/Å unless a doubt says otherwise, by our optimiser, in which a learned potential only chooses the next point. Each energy is then a single point from a fresh start, with its total moment held at a whole number. Where a closed shell on a slab had orbitals that polarise easily, or a narrow gap, a start with opposed moments was tried too, and a triplet if that won, if the gap was narrow or, in r²SCAN+rVV10, if one atom had filled and empty levels close together. A molecule with a small gap was tried at other total moments. Other methods began from r²SCAN+rVV10's moments, and on a slab kept an open shell's total. The lowest state is given, and that search can miss a lower one. The values in HSE06-D3(BJ), rev-vdW-DF2 and RPBE are such single points on r²SCAN+rVV10's structures, and not those methods' own minima or saddles. RPBE has no dispersion term, so can put a state that dispersion binds, as it does a large adsorbed molecule, far too high. Short launches in RPBE start each run, seed its spins, and print the charges of r²SCAN+rVV10's orbitals, which they then hold still. Their energies and forces, of which VASP can warn, aren't used.", "search": "Paths were searched with the potential PET-MAD (PET-MAD-S 1.6, learned from r²SCAN without spin), with D3(BJ) added. From 4 choices of reacting atoms it relaxed 224 poses with the bonds half made, tried to climb from 32 of them to saddles, and drove the bonds from 20 other starts, and found 51 paths, repeats included. A second learned potential made 186 further searches for saddles and relaxed 200 poses of the adsorbed gas. 6 of the lowest paths were then tried in DFT. The record gives one that runs downhill from the gas if there is one, and otherwise the lowest, preferring those without side reactions. Each saddle has a negative curvature in DFT, and was followed down on both sides. A lower path, or another reaction altogether, may exist. Any barrier between the gas and the path's start wasn't searched for in DFT.", "clusters": "A value “on a cluster” is the slab's in HSE06-D3(BJ), plus the named method's less HSE06-D3(BJ)'s on C3H24InLaO7Si3, which is cut from each structure around the reacting atoms, with H on its 10 cut bonds. A gas is its own cluster. Those runs are PySCF's, all-electron and scalar-relativistic (X2C), with density fitting and no counterpoise correction. The functionals are in x2c-TZVPPall with added diffuse functions, and the VV10 and rVV10 terms are evaluated on densities that were converged without them. Whatever the cluster leaves out, such as most of a molecule's binding by dispersion, stays the hybrid's. As a test of the cut, the change from r²SCAN+rVV10 to HSE06-D3(BJ) in the barrier differs by 0.01 eV between cluster and slab, or 1% of that value. In six other cases, ωB97M-V's values on a cluster lay a mean 0.07 eV (6%) from its values on the whole slab in our DFT code, mostly binding more, and 0.19 eV (25%) for one adsorption.", "zero_point_terms": "They are harmonic, from the vibrations of 18 atoms at and around the reacting bonds, with all the others held. Each is for r²SCAN+rVV10's own states, and needn't suit a method whose value is between others. DFT's are from central differences of 0.03 Å, which soften the turning of an X–H, so that a free H₂'s or HF's reads up to about 200i cm⁻¹. "}, "known_errors": ["This sort of step missed our check against measurements. Against 4 measured apparent activation energies, of silanes with silica's OH and of water with Al–CH₃, with zero-point terms added, r²SCAN+rVV10 was off by 0.27 eV on average (31% of their mean size), and too low in 2. On the same structures the error was 0.26 eV (30%) in HSE06-D3(BJ), 0.28 eV (33%) in rev-vdW-DF2, 0.48 eV (56%) in RPBE. Of 5 differences over 0.3 eV between those cases, r²SCAN+rVV10 had the right sign in 3, and was off by 0.45 eV (55%) on average. One reference was measured in supercritical CO₂, and one is our slope through two measured rates. No barrier of a metal precursor, or on a nitride, was checked. As a rough test of energies, one molecule's ligand exchanges in r²SCAN+rVV10 released this share of a whole cycle's measured heat, which includes the film's condensation: 72% for Al₂O₃. These checks, and any counts of repeated searches, are from calculations in our DFT code, another code. On our DFT code's structures for 81 cases, VASP's barriers and energies differed from that code's by a mean 0.016 eV in r²SCAN+rVV10 (1.4% of their mean size), by 0.009 eV or less in HSE06-D3(BJ) and RPBE (under 1%), and by 0.031 eV in rev-vdW-DF2 (3%). In the 38 quickest of 64 cases that were repeated whole, r²SCAN+rVV10's values differed by a median 0.013 eV (1%). But three of those searches ended with another path or site, and had values up to fourfold, or 1.5 eV, apart.", "In 97 random steps of this kind, searched with one potential, a second search with twice the tries found a path more than 0.1 eV lower, or one with no barrier, in 16, where barriers averaged 0.9 eV. Three slower ones hadn't ended, and neither search can find a mechanism that wasn't among its routes.", "In our DFT code, a finer k-mesh moved barriers and reaction energies by under 0.01 eV on average (under 1%), and by 0.17 eV at most.", "Energies are electronic ones, extrapolated to no smearing, with no zero-point, thermal or entropy terms and no spin–orbit coupling. They hold for this slab and coverage, and the slab's size wasn't varied for this case."], "doubts": ["Some of these results are doubtful; see the notes after them."], "reacting_bonds": {"site_and_mechanism": "at an OH bonded to one La, with that group's own hydrogen", "bonds_to_form": ["H114–C122", "In117–O113"], "bonds_to_break": ["O113–H114", "In117–C122"]}, "outcome": "One saddle was found on the path.", "values": [{"quantity": "barrier", "definition": "The energy of the saddle less that of the adsorbed complex. The path itself starts 0.57 eV above the latter, and no barrier between those two was calculated.", "eV": {"r²SCAN+rVV10": 0.93, "HSE06-D3(BJ)": 0.92, "rev-vdW-DF2": 0.82, "RPBE": 0.64, "ωB97M-V on a cluster": 1.1}, "agreement": "The slab's 3 methods with dispersion span 0.11 eV, or 12% of r²SCAN+rVV10's value.", "zero_point_term_to_add_eV": {"r²SCAN+rVV10": -0.07}}, {"quantity": "saddle's energy from the gas"}, {"quantity": "reverse barrier", "definition": "The energy of the saddle less that of the path's end.", "eV": {"r²SCAN+rVV10": 1.63, "HSE06-D3(BJ)": 1.64, "rev-vdW-DF2": 1.61, "RPBE": 1.74, "ωB97M-V on a cluster": 1.76}, "agreement": "The slab's 3 methods with dispersion span 0.03 eV, or 2% of r²SCAN+rVV10's value.", "zero_point_term_to_add_eV": {"r²SCAN+rVV10": -0.1}}, {"quantity": "adsorption energy"}, {"quantity": "reaction energy"}, {"quantity": "reaction energy to the lowest product found"}, {"quantity": "reaction energy before anything leaves"}, {"quantity": "desorption energy of what leaves", "definition": "The energy of the products apart less that of the path's end. It includes the surface's relaxation afterwards, and no barrier to it was searched for.", "eV": {"r²SCAN+rVV10": 0.12, "HSE06-D3(BJ)": 0.11, "rev-vdW-DF2": 0.08, "RPBE": -0.06, "ωB97M-V on a cluster": 0.12}, "agreement": "The slab's 3 methods with dispersion agree on the sign, and span 0.04 eV, or 33% of r²SCAN+rVV10's value. RPBE, without dispersion, has the opposite sign to r²SCAN+rVV10.", "zero_point_term_to_add_eV": {"r²SCAN+rVV10": -0.03}}], "rate_constants": {"about": "log₁₀ of rates in s⁻¹ over one saddle at one site, by harmonic transition-state theory. Each takes its method's energies, and r²SCAN+rVV10's quantum vibrations of the atoms that the zero-point terms cover, with those under 50 cm⁻¹ raised to that. The spread is that of the methods with dispersion. It isn't the whole error, since tunnelling, other paths, anharmonic motion and the other atoms' entropy are left out. None is given where a barrier is too low for the theory, or from a molecule that the method binds by under 3kT. They haven't been checked against measurements, and aren't rates of growth or etching.", "tables": [{"of": "From the gas over the saddle. It's for a free site and an ideal gas at 1 Torr, and holds while adsorbed molecules mostly desorb again. None is given where they would mostly fill the site.", "rates": [{"celsius": 200, "log10_per_second": {"r²SCAN+rVV10": null, "HSE06-D3(BJ)": null, "rev-vdW-DF2": 2.7, "RPBE": -5.4, "ωB97M-V on a cluster": null}}, {"celsius": 300, "log10_per_second": {"r²SCAN+rVV10": 3.2, "HSE06-D3(BJ)": 2.5, "rev-vdW-DF2": 2.3, "RPBE": -4.4, "ωB97M-V on a cluster": 2.1}, "spread_in_decades": 1.1}, {"celsius": 400, "log10_per_second": {"r²SCAN+rVV10": 2.8, "HSE06-D3(BJ)": 2.2, "rev-vdW-DF2": 2.0, "RPBE": -3.7, "ωB97M-V on a cluster": 1.9}, "spread_in_decades": 0.9}]}, {"of": "From the adsorbed complex over the saddle. The molecule can desorb instead, so this doesn't rank gases by how readily they react.", "rates": [{"celsius": 100, "log10_per_second": {"r²SCAN+rVV10": 0.1, "HSE06-D3(BJ)": 0.2, "rev-vdW-DF2": 1.5, "RPBE": null, "ωB97M-V on a cluster": -2.3}, "spread_in_decades": 3.8}, {"celsius": 200, "log10_per_second": {"r²SCAN+rVV10": 2.5, "HSE06-D3(BJ)": 2.6, "rev-vdW-DF2": 3.6, "RPBE": null, "ωB97M-V on a cluster": 0.6}, "spread_in_decades": 3.0}, {"celsius": 300, "log10_per_second": {"r²SCAN+rVV10": 4.0, "HSE06-D3(BJ)": 4.1, "rev-vdW-DF2": 5.0, "RPBE": null, "ωB97M-V on a cluster": 2.5}, "spread_in_decades": 2.5}, {"celsius": 400, "log10_per_second": {"r²SCAN+rVV10": 5.1, "HSE06-D3(BJ)": 5.2, "rev-vdW-DF2": 5.9, "RPBE": null, "ωB97M-V on a cluster": 3.8}, "spread_in_decades": 2.1}]}]}, "notes": ["In the search for the lowest product the protons around the graft could move. So its bridging O usually keeps an H, with a neighbouring group having lost one instead, and the graft can gain a further bond to the surface. The equation shows neither.", "HSE06-D3(BJ)'s exact exchange is on VASP's coarser grid (PRECFOCK = Fast). "], "states": {"about": "All of these are r²SCAN+rVV10's, unless a key names another method. An atom's number is its place in the cell, and a bonded neighbour is any atom within about 1.3 times the sum of the covalent radii, which at a saddle can be a mere contact. Energies count from the surface before the step, with any arriving gas far away. An imaginary wavenumber is from DFT's curvature along a direction that the optimiser's model gave, so its size is roughly a lower limit. Stiff vibrations are the harmonic ones above 1300 cm⁻¹, of the atoms around the reacting bonds alone. A slab's gap and edges are those of the whole thin slab at its k-points, surface states and underside included, so they aren't the material's own. Where a molecule has no bound empty level, its LUMO is a state of its box. The dipole is the whole cell's, and is positive where its positive end is on top. Bader's charges are from VASP's smooth valence density, in basins that critic2 found, and in tests lay up to 0.23 e from those of our DFT code (about 6% of Si's, and 10% of H's). ", "in_order": [{"state": "the surface before the step", "is": "a minimum", "lengths_Å": {"O113–H114": 0.97}, "stiff_vibrations_per_cm": [1623, 3623, 3639, 3707], "bonded_neighbours_Å": {"O113": "H114 0.97, H102 0.97, La112 2.74", "H114": "O113 0.97"}, "bader_charges_e": {"O113": -1.33, "H114": 0.67}, "gap_eV": {"r²SCAN+rVV10": 5.66, "HSE06-D3(BJ)": 6.59}, "band_edges_from_the_vacuum_eV": {"r²SCAN+rVV10": {"highest_filled": -6.94, "lowest_empty": -1.27}, "HSE06-D3(BJ)": {"highest_filled": -7.8, "lowest_empty": -1.21}}, "dipole_e_Å": 0.37}, {"state": "the arriving gas", "is": "a molecule of InC₃H₉", "lengths_Å": {"In117–C122": 2.17}, "bonded_neighbours_Å": {"In117": "C118 2.17, C122 2.17, C126 2.17", "C122": "H123 1.09, H124 1.09, H125 1.09, In117 2.17"}, "bader_charges_e": {"In117": 1.19, "C122": -0.28}, "homo_lumo_gap_eV": {"r²SCAN+rVV10": 4.72, "HSE06-D3(BJ)": 5.37}}, {"state": "the adsorbed complex", "is": "a minimum off the path, the lowest that was found with the gas whole, which may lie at another site", "energy_eV": -1.23, "lengths_Å": {"In117–C122": 2.29, "In117–O115": 2.21, "C122–La112": 2.88}, "bonded_neighbours_Å": {"La112": "O106 2.26, O115 2.29, O98 2.34, O113 2.61, O105 2.75, O78 2.80, C122 2.88", "O115": "H116 0.96, In117 2.21, La112 2.29", "In117": "C118 2.17, C126 2.17, C122 2.29, O115 2.21", "C122": "H125 1.10, H123 1.10, H124 1.10, In117 2.29, La112 2.88"}, "bader_charges_e": {"La112": 2.24, "O115": -1.32, "In117": 1.31, "C122": -0.45, "sum over the atoms from the gas": -0.04}, "gap_eV": {"r²SCAN+rVV10": 4.05, "HSE06-D3(BJ)": 4.82}, "dipole_e_Å": 0.27, "other_bonds_since_the_reactants": "La112–C122 and O115–In117 formed"}, {"state": "the path's start", "is": "a minimum", "energy_eV": -0.66, "lengths_Å": {"H114–C122": 2.48, "In117–O113": 2.56, "O113–H114": 0.97, "In117–C122": 2.19}}, {"state": "the saddle", "is": "a saddle", "energy_eV": -0.3, "lengths_Å": {"H114–C122": 1.5, "In117–O113": 2.45, "O113–H114": 1.16, "In117–C122": 2.42}, "angles_deg": {"O113–H114–C122": 173, "In117–C122–H114": 61, "H114–O113–In117": 61, "C122–In117–O113": 66}, "imaginary_wavenumber_per_cm": 828, "bonded_neighbours_Å": {"O113": "H102 0.97, H114 1.16, In117 2.45, La112 2.57", "H114": "O113 1.16, In117 2.14", "In117": "H114 2.14, C118 2.15, C126 2.15, C122 2.42, O113 2.45", "C122": "H124 1.09, H123 1.10, H125 1.10, In117 2.42"}, "bader_charges_e": {"O113": -1.34, "H114": 0.51, "In117": 1.35, "C122": -0.38}, "gap_eV": {"r²SCAN+rVV10": 4.46, "HSE06-D3(BJ)": 5.17}, "dipole_e_Å": 0.21}, {"state": "the path's end", "is": "a minimum", "energy_eV": -1.94, "lengths_Å": {"H114–C122": 1.09, "In117–O113": 2.13, "O113–H114": 2.85, "In117–C122": 3.36}, "bonded_neighbours_Å": {"O113": "H102 0.97, In117 2.13, La112 2.45", "H114": "C122 1.09", "In117": "O113 2.13, O100 2.39, C118 2.14, C126 2.14", "C122": "H123 1.09, H124 1.09, H125 1.09, H114 1.09"}, "bader_charges_e": {"O113": -1.31, "H114": 0.04, "In117": 1.41, "C122": -0.03}, "gap_eV": {"r²SCAN+rVV10": 5.19, "HSE06-D3(BJ)": 5.96}, "dipole_e_Å": 0.32, "other_bonds_since_the_reactants": "O100–In117 formed"}, {"state": "the surface after the step", "is": "a minimum", "lengths_Å": {"In117–O113": 2.12}, "bonded_neighbours_Å": {"O113": "H102 0.97, In117 2.12, La112 2.45", "In117": "O113 2.12, O100 2.37, C118 2.14, C126 2.15"}, "bader_charges_e": {"O113": -1.31, "In117": 1.4}, "gap_eV": {"r²SCAN+rVV10": 5.18, "HSE06-D3(BJ)": 5.98}, "band_edges_from_the_vacuum_eV": {"r²SCAN+rVV10": {"highest_filled": -6.63, "lowest_empty": -1.46}, "HSE06-D3(BJ)": {"highest_filled": -7.3, "lowest_empty": -1.32}}, "dipole_e_Å": 0.25, "other_bonds_since_the_reactants": "O100–In117 formed"}, {"state": "the leaving gas", "is": "a molecule of CH₄", "lengths_Å": {"H114–C122": 1.09}, "bonded_neighbours_Å": {"H114": "C122 1.09", "C122": "H124 1.09, H114 1.09, H123 1.09, H125 1.09"}, "bader_charges_e": {"H114": -0.01, "C122": 0.06}, "homo_lumo_gap_eV": {"r²SCAN+rVV10": 9.67, "HSE06-D3(BJ)": 10.15}}]}, "structures": {"about": "Positions in Å of the reacting groups and the atoms that hold them, with the vacuum along +z. The slab is periodic in its plane, so two bonded atoms may be printed a cell apart. The minima and saddles are r²SCAN+rVV10's.", "the path's start": "O100 -0.17 1.68 13.86; H102 1.84 -1.07 14.92; La112 4.32 0.14 15.05; O113 1.69 -0.45 15.67; H114 1.91 -0.95 16.48; In117 -0.49 0.29 16.79; C118 -0.02 2.41 16.83; H119 -0.77 2.98 16.27; H120 0.96 2.57 16.37; H121 0.02 2.79 17.85; C122 0.36 -0.91 18.42; H123 1.38 -0.59 18.68; H124 0.38 -1.98 18.20; H125 -0.24 -0.78 19.32; C126 -2.09 -0.63 15.64; H127 -2.92 -0.86 16.32; H128 -2.44 0.03 14.85; H129 -1.75 -1.57 15.20", "the saddle": "O100 0.01 1.61 13.89; H102 1.66 -1.06 15.10; La112 4.17 0.16 15.11; O113 1.71 -0.29 15.69; H114 1.24 -0.56 16.72; In117 -0.49 0.63 16.28; C118 0.00 2.65 16.81; H119 -0.76 3.33 16.42; H120 0.97 2.89 16.37; H121 0.07 2.78 17.90; C122 0.50 -0.76 18.00; H123 1.41 -0.57 18.58; H124 0.33 -1.84 17.95; H125 -0.32 -0.37 18.63; C126 -2.03 -0.66 15.53; H127 -2.84 -0.71 16.26; H128 -2.42 -0.31 14.57; H129 -1.62 -1.67 15.40", "the path's end": "O100 0.12 1.63 13.87; H102 1.63 -1.14 15.33; La112 4.03 0.19 15.18; O113 1.73 -0.32 15.83; H114 0.69 -0.86 18.43; In117 -0.16 0.64 16.03; C118 0.34 2.49 17.00; H119 -0.46 3.22 16.88; H120 1.25 2.87 16.54; H121 0.52 2.34 18.06; C122 -0.25 -0.98 18.97; H123 -0.03 -1.07 20.03; H124 -0.76 -1.88 18.62; H125 -0.90 -0.12 18.82; C126 -1.71 -0.78 15.60; H127 -2.48 -0.73 16.37; H128 -2.16 -0.56 14.63; H129 -1.29 -1.78 15.58"}, "notes_on_the_results": {"doubts": ["The search met a form of the surface 0.35 eV below the one that it began from, and energies count from the lower. A state that doesn't share that form may be too high by about as much.", "The path's start lies 0.57 eV above the adsorbed complex. No path up to it was converged, so a higher saddle may lie there. Or a much easier way may start from that complex.", "The surface from which the energies count is still metastable. "]}, "run_times": ["search for the lowest product with the learned potential PET-MAD and D3(BJ), 4 runs (127 to 143 atoms): 445 to 735 s each on 16 vCPUs (AMD EPYC, Intel Xeon).", "first guesses at the step's saddles with the learned potential PET-MAD and D3(BJ), 4 runs (127 to 143 atoms): 444 to 854 s each on 16 vCPUs (AMD EPYC).", "relaxations with a learned potential, and not DFT, 5 runs (116 to 132 atoms): 21 to 58 s each on one shared H100.", "checks of the proposed structures with the learned potential PET-MAD and D3(BJ), 5 runs (127 to 143 atoms): 70 to 526 s each on 8 vCPUs (AMD EPYC, Intel Xeon).", "search for the step's paths with the learned potential PET-MAD and D3(BJ) (129 atoms): 3,293 s on 16 vCPUs (Intel Xeon).", "searches for saddles and their ends with a learned potential, and not DFT, 3 runs (129 atoms): 51 to 145 s each on one shared H100.", "relaxations with the learned potential PET-MAD and D3(BJ) (124 atoms): 209 s on 16 vCPUs (AMD EPYC).", "single points of a molecule or a capped cluster in HSE06-D3(BJ), ωB97M-V, r²SCAN+rVV10, in a triple-zeta basis, in PySCF, 5 runs (26 to 39 atoms): 265 to 878 s each on 16 vCPUs (Intel Xeon).", "single points of a molecule or a capped cluster in HSE06-D3(BJ), ωB97M-V, r²SCAN+rVV10, in a triple-zeta basis, in PySCF, 2 runs (5 to 13 atoms): 13 to 73 s each on 8 vCPUs (AMD EPYC, Intel Xeon)."]}